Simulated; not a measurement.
{"formula": "K2CoCr4O14·2H2O", "space_group": "P-1", "property": "relaxed structure and formation energy", "method": {"name": "r²SCAN+U (U = 2.3 eV on Co and 1 eV on Cr)", "program": "dft", "known_error": "On oxides and halides with a U in our tests, it missed measured formation enthalpies by 0.03 eV per atom and volumes by 1% on average. Its competing phases and elements may have used one too. Put on one zero, their energies agreed within 0.13 meV per atom in nine of ten, but about one magnetic run in fifty ended in another state."}, "notes": ["The hull is built from a list of measured and predicted phases of these elements, in the same method. Most of those were relaxed by a learned potential and then loosely by DFT, which in a few left the potential's cell as it was.", "The energies of the metals with a U, and of O₂, F₂ and Cl₂, each have a shift that is fitted to measured formation enthalpies.", "A label such as Cr1 counts that element's sites, in the structure's order.", "The formation energy is relative to bcc K, Co's fitted energy, Cr's fitted energy, O₂'s fitted energy and H₂ molecules.", "Our list of phases has no other structure of this formula, so none was compared.", "In our tests on oxides, the gap in r²SCAN with a U missed measured ones by 0.5 eV on average, and was about as often too wide as too narrow.", "r²SCAN+U can choose the wrong magnetic order, or give one to a crystal that really has none."], "caution": "Some of these results are doubtful; see the notes after them.", "structure": {"cell": {"a": 6.751, "b": 7.704, "c": 7.839, "alpha": 88.67, "beta": 81.05, "gamma": 64.08}, "sites": [["K", "2i", 0.2943, 0.2578, 0.3275], ["Co", "1a", 0, 0, 0], ["Cr", "2i", 0.2562, 0.7979, 0.3381], ["Cr", "2i", 0.276, 0.4984, 0.8388], ["O", "2i", 0.0313, 0.7888, 0.4269], ["O", "2i", 0.164, 0.7176, 0.9213], ["O", "2i", 0.1526, 0.4768, 0.6887], ["O", "2i", 0.2055, 0.9499, 0.1833], ["O", "2i", 0.2446, 0.0474, 0.8318], ["O", "2i", 0.2775, 0.3456, 0.9834], ["O", "2i", 0.3707, 0.8599, 0.4734], ["O", "2i", 0.4434, 0.5622, 0.252], ["H", "2i", 0.1867, 0.096, 0.7252], ["H", "2i", 0.2606, 0.1537, 0.8856]], "relaxed_in": "r²SCAN+U (U = 2.3 eV on Co and 1 eV on Cr)", "before_relaxation": {"source": "a calculated one from the Materials Project", "space_group": "P-1", "cell": {"a": 6.965, "b": 7.83, "c": 7.987, "alpha": 89.86, "beta": 81.68, "gamma": 63.75}, "sites": [["K", "2i", 0.293, 0.2615, 0.3272], ["Co", "1a", 0, 0, 0], ["Cr", "2i", 0.2615, 0.795, 0.3355], ["Cr", "2i", 0.2707, 0.4979, 0.8323], ["O", "2i", 0.0439, 0.784, 0.4268], ["O", "2i", 0.1486, 0.7197, 0.9147], ["O", "2i", 0.1519, 0.4689, 0.6822], ["O", "2i", 0.2057, 0.9395, 0.1779], ["O", "2i", 0.2445, 0.0421, 0.8338], ["O", "2i", 0.2783, 0.3454, 0.9753], ["O", "2i", 0.3676, 0.8719, 0.4677], ["O", "2i", 0.4545, 0.5565, 0.2568], ["H", "2i", 0.1936, 0.0812, 0.7249], ["H", "2i", 0.2581, 0.1523, 0.883]]}}, "values": {"formation_energy_eV_per_atom": -1.62, "energy_above_hull_meV_per_atom": 2, "band_gap_eV": 2.14, "gap_is_direct": false, "least_direct_gap_eV": 2.18, "density_g_per_cm3": 2.78, "volume_Å3_per_atom": 13.4, "magnetic_order": "ferromagnetic", "kind_of_order_is_decided_in_this_method": false, "net_moment_μB_per_formula_unit": 3.0, "dimensions_of_bonding": 3, "is_polar": false, "nearest_neighbours_Å": {"O–H": 0.97, "Cr–O": 1.59, "Co–O": 2.02, "K–O": 2.76}, "neighbours": {"K": "9 O at 2.76 to 3.12 Å [1 more O at 3.72 Å]", "Co": "6 O (2 at 2.02, 2 at 2.06 and 2 at 2.10 Å) [CoO₆ octahedron, angles 86 to 94°]", "Cr1 and Cr2": "4 O at 1.59 to 1.77 Å [CrO₄ tetrahedron, uneven bonds]", "O1 and O6": "1 Cr at 1.60 to 1.61 Å and 1 K at 2.77 to 2.83 Å", "O2": "1 Cr at 1.62 Å and 1 Co at 2.02 Å (Cr–O–Co 173°)", "O3": "1 Cr at 1.59 Å and 2 K at 2.83 and 3.12 Å", "O4": "1 Cr at 1.64 Å, 1 Co at 2.06 Å (Cr–O–Co 130°) and 1 K at 2.97 Å", "O5": "2 H at 0.97 and 0.98 Å (106° apart), 1 Co at 2.10 Å and 1 K at 3.05 Å", "O7": "1 Cr at 1.60 Å and 2 K at 2.76 and 3.10 Å", "O8": "2 Cr at 1.77 Å (122° apart) and 1 K at 2.95 Å", "H1": "1 O at 0.97 Å, facing 1 O at 1.93 Å (O–H···O 158°)", "H2": "1 O at 0.98 Å, facing 1 O at 1.74 Å (O–H···O 178°)"}, "shortest_distances_of_other_pairs_Å": {"Cr–Cr": 3.1, "Co–Cr": 3.36, "K–Cr": 3.66}, "lowest_mixture_of_other_formulas": [{"formula": "K2Cr2O7", "space_group": "C2/c", "share_of_atoms": 0.306, "formation_energy_eV_per_atom": -1.938, "structure_is_from": "the Materials Project"}, {"formula": "H2O", "space_group": "Cmc2_1", "share_of_atoms": 0.222, "formation_energy_eV_per_atom": -1.094, "structure_is_from": "the Materials Project"}, {"formula": "CoCrO4", "space_group": "Cmcm", "share_of_atoms": 0.222, "formation_energy_eV_per_atom": -1.587, "structure_is_from": "the Materials Project"}, {"formula": "KCr3O8", "space_group": "C2/m", "share_of_atoms": 0.222, "formation_energy_eV_per_atom": -1.953, "structure_is_from": "the Materials Project"}, {"formula": "O2", "share_of_atoms": 0.028}], "energy_above_that_mixture_meV_per_atom": 2}, "notes_on_the_results": {"notes": ["DFT reaches this structure both by itself and after a learned potential has taken the relaxation's first steps. No distortion of lower symmetry was looked for, except any that an order of spins or orbitals brings, so the crystal may be unstable against one.", "The lowest orders that were compared lie within 1 meV per magnetic atom of each other, so in this method the crystal would order only below about 10 K, if at all, unless other pairs of spins couple more strongly.", "Through its 6 O, Co shares corners with 4 Cr. Through its 4 O, each Cr shares corners with 1 Co and 1 Cr (Cr–O–Cr 122°). That count leaves out K.", "The magnetic order is undecided, since the lowest states are too close to rank with confidence.", "Occupations of the d shells' natural orbitals, out of 1 for each spin, with U = 2.3 eV on Co and 1 eV on Cr: Co, majority 1.00, 0.99 × 3, 0.97 and minority 0.98, 0.97, 0.12 × 2, 0.04; Cr1, 0.45 × 2, 0.43 × 2, 0.41 in both spins; Cr2, majority 0.46, 0.45, 0.43, 0.42 × 2 and minority 0.46, 0.44, 0.43 × 2, 0.40.", "The electrons with a U may settle in several states, and this is the lowest that a search found in this cell.", "The band gap runs from the top of the valence bands at the zone-boundary point k = (0.5, 0.5, 0.5) in the minority spin to the bottom of the conduction bands at the zone-boundary point k = (0, 0, 0.5) in the other. The least direct gap within one spin lies at the zone-boundary point k = (0, 0, 0.5). Here k is in the reciprocal axes of the conventional cell."]}, "run_times": {"relaxation_and_ground_state": ["The learned potential PET-OMat, first guess at the structure, which DFT may not use (27 atoms): 10 s on 4 vCPUs (Intel Xeon).", "r²SCAN+U single point, 25 runs: from 8 s (27 atoms, 36 k-points, light settings) to 76 s (54 atoms, 60 k-points, spin-polarised) on 16 vCPUs (AMD EPYC), summing to 10 min.", "r²SCAN+U search for the lowest filling of the orbitals, 3 runs (27 atoms, 8 k-points, spin-polarised, light settings): 33 s to 2.9 min each on 4 vCPUs (AMD EPYC), summing to 6.0 min.", "r²SCAN+U relaxation, 2 runs (27 atoms, spin-polarised): 34 s (3×3×3 k-mesh, 8 steps) and 51 s (36 k-points, 10 steps) on 16 vCPUs (AMD EPYC).", "r²SCAN+U single point with band energies, 2 runs (27 atoms, 120 k-points, spin-polarised): 49 s (bands at 67 k-points) and 56 s (bands at 116 k-points) on 16 vCPUs (AMD EPYC).", "Together these used 4.0 vCPU-hours."]}}